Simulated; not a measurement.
{"formula": "CrSnRuO6", "space_group": "P4_2nm", "property": "Mössbauer parameters", "of": {"nucleus": "119Sn"}, "method": {"name": "r²SCAN", "program": "dft", "known_error": "In our tests its isomer shifts missed 27 measured ones by 0.12 mm/s on average, and its splittings were typically a quarter off, and too large for tin(II)."}, "notes": ["The parameters are for atoms at rest. Velocities are for the γ ray of 23.87 keV. They are calculated without the U, on the structure and in the magnetic order that r²SCAN+U gave. The splitting has the sign of eQVzz, for the excited level's tabulated quadrupole moment Q of −132 mb (Stone, IAEA, INDC(NDS)-0833, 2021).", "The hyperfine field rests on the calculated magnetic order, leaves out its orbital and dipolar parts, and isn't given as a value. At Sb in Pd₂MnSb it was 15% too large (Phys. Rev. C 13, OSTI 7362589).", "The isomer shift is against CaSnO₃ or SnO₂, from the density at the nucleus by a straight line that is fitted to the measured shifts of 27 sites. How well it ranks similar crystals hasn't been tested.", "Spin–orbit coupling is left out, which can move the gradients at and beside Sn. In our tests it moved some heavy elements' by next to nothing, and Bi's in Bi₂Se₃ by over half.", "The gradients are those of the magnetic state, whose order, uneven filling of the orbitals or slight distortion can give a site a gradient or an asymmetry that the structure's symmetry forbids.", "Where the asymmetry is near 1, the signs and Vzz's axis say little.", "The remaining notes are on the crystal's structure and ground state.", "The magnetic orders were compared without spin–orbit coupling, which is strong on Ru, and can change which is lowest.", "r²SCAN+U can choose the wrong magnetic order, or give one to a crystal that really has none."], "caution": "The crystal's structure or ground state is in some doubt; see the notes after the results.", "values": {"sites": {"Sn": {"isomer_shift_mm_per_s": 0.18, "quadrupole_splitting_mm_per_s": -0.41, "Vzz_1e21_V_per_m2": 4.38, "asymmetry": 0.92, "Vzz_axis": "at right angles to c", "contact_hyperfine_field_T": null}}}, "structure": {"cell": {"a": 4.614, "c": 9.216}, "sites": [["Cr", "2a", 0, 0, 0], ["Sn", "2a", 0, 0, 0.3306], ["Ru", "2a", 0, 0, 0.6644], ["O", "4c", 0.1857, 0.1857, 0.8306], ["O", "4c", 0.1974, 0.1974, 0.506], ["O", "4c", 0.199, 0.199, 0.1598]], "relaxed_in": "r²SCAN+U (U = 1 eV on Cr)", "starting_structure": "a calculated one from the Alexandria database"}, "ground_state": {"method": "r²SCAN+U", "program": "dft", "energy_above_hull_meV_per_atom": 39, "magnetic_order": "ferrimagnetic"}, "notes_on_the_results": {"notes": ["At Sn the calculation gives a contact hyperfine field of size 6.0 T.", "By Löwdin's projections, Sn's valence shell holds 0.83 s and 1.45 p electrons, of which the p orbital along the axis of Vzz holds 0.47 electrons, and the two across it 0.49 each on average. These counts move charge from anions to cations, so they compare only between sites with like neighbours, and to about 0.03 electron. In our tests an imbalance of under 0.2 electron followed the gradient poorly. In a few test crystals an s electron was worth about +3.6 mm/s of shift, and a p electron −0.4.", "The remaining notes are on the crystal's structure and ground state.", "The electrons with a U may settle in several states, and this is the lowest that a search found in this cell.", "The crystal has moments on Ru, which has no U, and in our tests on such compounds so narrow a gap in r²SCAN+U was typically a seventh of HSE06's."]}, "run_times": {"this_property": ["r²SCAN single point (18 atoms, 75 k-points, spin-polarised): 36 s on 4 vCPUs (AMD EPYC).", "r²SCAN single point, 2 runs (18 atoms, 486 k-points, spin-polarised): 43 to 51 s each on 16 vCPUs (AMD EPYC).", "r²SCAN single point with electric field gradients, 2 runs (18 atoms, spin-polarised): 36 s (486 k-points) and 68 s (968 k-points) on 16 vCPUs (AMD EPYC).", "Together these used 55 vCPU-minutes."]}}